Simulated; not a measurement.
{"formula": "K2AuOH", "space_group": "P2_1/m", "property": "electric field gradients and quadrupole couplings", "method": {"name": "r²SCAN", "program": "dft", "known_error": "These runs use's own PAW data, which differ from the ground state's."}, "notes": ["The gradients are for atoms at rest. Vzz is the tensor's principal value of largest size. A coupling is the size of eQVzz/h, for the isotope's tabulated quadrupole moment Q (Stone, IAEA, INDC(NDS)-0833, 2021). A site's number counts its element's sites in the structure's order.", "Spin–orbit coupling is left out, which can move the gradients at and beside Au. In our tests it moved some heavy elements' by next to nothing, and Bi's in Bi₂Se₃ by over half.", "Our tests had no ²H. Where water or a CH₃, NH₃ or NH₄ group turns, a measured coupling is an average, and can be far smaller.", "The remaining notes are on the crystal's structure and ground state.", "In our tests on compounds of Rh, Ir, Pd, Pt or Au with oxygen or a halogen, the gap in r²SCAN was typically 30 to 50% narrower than HSE06's, which may itself be too wide."], "values": {"sites": {"K1": {"Vzz_1e21_V_per_m2": 2.41, "asymmetry": 0.27, "isotope": "39K", "quadrupole_coupling_size_MHz": 3.51, "highest_NQR_line_MHz": 1.77}, "K2": {"Vzz_1e21_V_per_m2": 0.37, "asymmetry": 0.18, "isotope": "39K", "quadrupole_coupling_size_MHz": 0.539, "highest_NQR_line_MHz": 0.271}, "Au": {"Vzz_1e21_V_per_m2": -5.65, "asymmetry": 0.51, "Vzz_axis": "along b", "isotope": "197Au", "quadrupole_coupling_size_MHz": 74.8, "highest_NQR_line_MHz": 39.0}, "O": {"Vzz_1e21_V_per_m2": 13.6, "asymmetry": 0.05, "isotope": "17O", "quadrupole_coupling_size_MHz": 8.44, "highest_NQR_line_MHz": 2.53}, "H": {"Vzz_1e21_V_per_m2": 4.26, "asymmetry": 0.0, "isotope": "2H", "quadrupole_coupling_size_MHz": 0.295, "highest_NQR_line_MHz": 0.221}}}, "structure": {"cell": {"a": 6.792, "b": 4.125, "c": 8.715, "beta": 108.63}, "sites": [["K", "2e", 0.1985, 0.25, 0.3784], ["K", "2e", 0.2069, 0.25, 0.9669], ["Au", "2e", 0.668, 0.25, 0.2977], ["O", "2e", 0.8117, 0.25, 0.8289], ["H", "2e", 0.6614, 0.25, 0.7888]], "relaxed_in": "r²SCAN", "starting_structure": "a calculated one, made by putting other elements into a structure from the Materials Project or the Crystallography Open Database and relaxing it with the learned potential PET-OMat"}, "ground_state": {"method": "r²SCAN", "program": "dft", "energy_above_hull_meV_per_atom": 30, "magnetic_order": "none"}, "notes_on_the_results": {"notes": ["By Löwdin's projections in the DFT code, Au's d orbitals hold 9.95 electrons, and dxy + dx²−y² − (dxz + dyz)/2 − dz² is 0.00, with z along the axis of Vzz. These counts move charge from anions to cations, so they compare only between sites with like neighbours, and to about 0.03 electron. A positive imbalance makes Vzz more positive, but uneven p orbitals, which aren't counted, often outweigh it.", "The gradient at Au is less sure than the known error says. Those of linear gold(I) were 11 to 38% too small, and those of square-planar gold(III) up to 1.9 mm/s off, most of all where the measured one is near zero."]}, "run_times": {"this_property": ["r²SCAN single point with electric field gradients (10 atoms, 168 k-points): 13 s on 4 vCPUs (Intel Xeon).", "r²SCAN single point (10 atoms, 168 k-points): 32 s on 4 vCPUs (Intel Xeon).", "Together these used 3.0 vCPU-minutes."]}}